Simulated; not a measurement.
{"formula": "BiF5", "space_group": "I4/m", "property": "point defect", "of": {"defect": "interstitial H"}, "method": {"name": "r²SCAN+rVV10 supercell at one k-point, searched from several starting structures in PBEsol, corrected for its size, and set against HSE06's band edges", "program": "VASP 6.6.1, with our DFT code for the band edges and the permittivity, and pydefect 0.10.1 for the correction", "known_error": "This sort of defect wasn't checked systematically, but donors' levels deeper than 0.1 eV were 0.4 eV from measured ones on average, and anion vacancies' 0.6 eV; formation energies were 0.5 eV off for Schottky and Frenkel pairs, nearly all in halides, and a like calculation of neutral oxygen vacancies was 0.8 eV off."}, "notes": ["Charges from +1 to −3 were calculated, in a supercell of 60 atoms whose images lie 9.9 Å apart. There, at one mean-value k-point, away from Γ, VASP relaxed 20 defect structures with PBEsol, and then, with r²SCAN+rVV10, the best at each charge that the defect held. A relaxation stops, often at its first step in the second functional, once it is predicted to gain under 4 meV more in the first or 8 meV in the second, and that gain is counted. One that runs out of steps may have up to 50 meV left. The size correction (after Kumagai and Oba) uses a static permittivity of 4.3 to 12.9 by axis.", "The band edges are HSE06's, by our DFT code, 4.1 eV apart. Aligned by the mean electrostatic potential, HSE06's valence-band top lies 1.08 eV below r²SCAN+rVV10's, and its conduction-band bottom 0.39 eV above r²SCAN+rVV10's, whose gap is 2.65 eV with the supercell's settings. These values leave out spin–orbit coupling, which widens the ground state's gap by 0.04 eV. Unless it is said below, a deep level stays put while those edges move, so its depth changes by that edge's shift.", "Only its likeliest places were calculated, so a lower one may have been missed. Only the nearest neighbours are listed, so longer bonds may be left out.", "The remaining notes are on the crystal's structure and ground state.", "The gap of a halide in r²SCAN+rVV10 is typically 25 to 35% too narrow, by our tests."], "caution": "Some of these results are doubtful; see the notes after them.", "structure": {"cell": {"a": 6.29, "c": 4.26}, "sites": [["Bi", "2a", 0, 0, 0], ["F", "2b", 0, 0, 0.5], ["F", "8h", 0.1019, 0.2955, 0]], "relaxed_in": "r²SCAN+rVV10", "starting_structure": "a measured one from the Crystallography Open Database"}, "values": {"stable_charges": null, "transition_levels": null, "formation_energy_with_fermi_level_at_valence_band_top_eV": null, "formation_energy_with_fermi_level_in_mid_gap_eV": null}, "ground_state": {"method": "r²SCAN+rVV10", "program": "our DFT code", "energy_above_hull_meV_per_atom": 0, "magnetic_order": "none"}, "notes_on_the_results": {"notes": ["The defect's levels aren't settled, since at a charge of −1 and −3 the whole cell rearranged. Started from the same rearrangement, the perfect supercell gains nothing that matters in PBEsol, so the rearrangement is the defect's own, and reaches too far for this cell.", "The study goes on without counting those runs of the defect, so none of the numbers below is settled. That leaves no calculated state at a charge of −3, though one there may be stable. It may lie far lower, so any formation energy below may be far too high, and any charge beyond those that were calculated is a guess. As the Fermi level rises through the gap, the defect's charge goes from +1 to 0. (+1/0) lies 2.22 eV above the valence-band top and 1.89 eV below the conduction-band bottom: its electron traps itself on and around one Bi (one with 6 F neighbours). That comes from the closed shell's own orbital, counted from the band edge, which avoids the self-interaction that spreads such a carrier. This level moves with that edge, so HSE06's shift is no part of its depth. In our tests an electron that spreads this far over its neighbours came out up to 1 eV deeper than in HSE06, where that charge often wasn't stable. A missing state could only deepen the donor level.", "At a charge of +1, it has 2 F at 1.13 to 1.21 Å. At a charge of 0 the defect has the trapped electron. 26% of its orbital is on one Bi, with 49% in all on three F nearby. The Bi's 6 bonds to F, of 1.97 to 2.16 Å, lengthen by between 0.05 and 0.26 Å. Another bond of 1.13 Å, between one F and one H, shortens by 0.17 Å.", "Formation energy, not settled: 0.07 eV with the Fermi level in mid-gap (−1.99 eV at the valence-band top and 0.23 eV at the conduction-band bottom), with a chemical potential, counted from the element at 0 K, of −2.76 eV for H, in equilibrium with solid BiF₃ from the Materials Project and solid HF from our own calculations. By these energies the crystal can't form from F₂ at 1000 K and 1 bar (−1.09 eV for F), so the growth that needs the least of that gas is taken, whether or not it is the best. Steam and other gaseous compounds are counted only as solids at 0 K, so in a crystal that hydrogen reduces easily the true energy is higher. Where the energy is below zero, the defect would form until it had moved the Fermi level. From H₂ gas at 1000 K and 1 bar, whatever else that would form, H⁺ costs −4.04 eV with the Fermi level at the valence-band top.", "At a charge of 0 the defect can capture a hole from the valence-band top, which frees 2.22 eV. Its luminescence isn't settled, since its levels aren't, so these numbers are only for information. The atoms then move, by 3.7 amu^½ Å in mass-weighted distance, and give 0.99 eV to phonons, so the emission peaks at 1.23 eV. Of that relaxation, 0.39 eV is the correction for the cell's size, mostly for the ions' polarisation beyond it. The motion and its forces are only those within the cell. By the forces that set off that motion, the phonons' mean energy is 82 meV, and so the Huang–Rhys factor is 12. That makes the band 0.67 eV wide at half its height in the cold, and 0.70 eV at 300 K. The two states' parabolas cross 0.39 eV up, which is the classical barrier to capture without light. Any error in HSE06's gap passes into these energies.", "At a charge of −1 and −3 at least one starting structure didn't settle, or rearranged the whole cell, and is left out.", "These further numbers aren't settled. States at a charge of −1 and −3 aren't counted, since the whole cell rearranged. If they are counted, then by r²SCAN+rVV10's own states, at +1, 0, −1 and −3, without the trapped one, (0/−1) lies 1.31 eV below the conduction-band bottom, and (−1/−3) lies 0.40 eV below the conduction-band bottom.", "The remaining notes are on the crystal's structure and ground state.", "Its volume ends 8% smaller than in the measured structure from which it began. The calculation leaves out thermal and zero-point expansion.", "Learned potentials relaxed some other structures of this formula and put them higher, and DFT didn't calculate them, so one may still be lower."]}, "run_times": {"this_property": ["Our DFT code, r²SCAN single point, 2 runs (6 atoms): 6 s (108 k-points) and 7 s (500 k-points) on 4 vCPUs (AMD EPYC).", "Our DFT code, r²SCAN single point with band energies, 3 runs (6 atoms): from 6 s (108 k-points, bands at 16 k-points) to 7 s (7×7×7 k-mesh, bands at 4 k-points) on 4 vCPUs (AMD EPYC), summing to 20 s.", "Our DFT code, HSE06 single point with band energies (6 atoms, 6×6×6 k-mesh, bands at 1 k-point): 26 s on 16 vCPUs (AMD EPYC).", "Our DFT code, r²SCAN DFPT Γ-point phonons, permittivity and Born charges with their ground state (6 atoms, 108 k-points, further k-points of its own for the field's response): 26 s on 4 vCPUs (AMD EPYC).", "pydefect, finite-size charge corrections, 30 runs: 3 to 4 s each on 4 vCPUs (AMD EPYC), summing to 92 s.", "Its runs, timed or not, include those on the perfect crystal, and any on an element, but not those behind its hull of competing phases."]}}